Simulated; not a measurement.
{"formula": "TlAgICl", "space_group": "P3m1", "property": "relaxed structure and formation energy", "method": {"name": "r²SCAN+rVV10", "program": "our DFT code", "known_error": "On layered crystals in our tests, it missed measured formation enthalpies by 0.08 eV per atom and volumes by 1.9% on average. Its competing phases and elements may have used any of our builds. Put on one zero, their energies agreed within 0.13 meV per atom in nine of ten, but about one magnetic run in fifty ended in another state."}, "notes": ["A learned potential took the relaxation's first steps, and DFT finished it. No distortion of lower symmetry was looked for, except any that an order of spins or orbitals brings, so the crystal may be unstable against one.", "The values with spin–orbit coupling rest on a further run, with no atom moved. All the others leave it out. In our tests on six compounds, our DFT code and VASP differed by 0.01 eV per atom on average in the coupling's effect on the formation energy.", "The hull is built from a list of measured and predicted phases of these elements, in the same method. Most of those were relaxed by a learned potential and then loosely by DFT, which in a few left the potential's cell as it was.", "In our tests the cohesive energies of 22 transition metals missed by 0.4 eV per atom on average, and a compound carries its elements' errors in proportion.", "Without spin–orbit coupling, which lowers free atoms of Tl, Pb, Bi and Po, the cohesive energy is too high.", "The formation energy is relative to hcp Tl, fcc Ag, solid I₂ and Cl₂ molecules.", "Our list of phases has no other structure of this formula, so none was compared.", "r²SCAN+rVV10 puts Cu's and Ag's filled d levels too high, so such a compound's gap is typically 1 to 2 eV too narrow, and can close.", "With spin–orbit coupling a gap in r²SCAN+rVV10 is usually too narrow, so it needn't be nearer the real one than the gap without."], "values": {"formation_energy_eV_per_atom": -0.68, "energy_above_hull_meV_per_atom": 62, "cohesive_energy_eV_per_atom": 2.75, "band_gap_eV": 2.5, "gap_is_direct": true, "least_direct_gap_eV": 2.5, "density_g_per_cm3": 5.74, "volume_Å3_per_atom": 34.3, "magnetic_order": "none", "formation_energy_with_spin_orbit_eV_per_atom": -0.63, "band_gap_with_spin_orbit_eV": 2.26, "least_direct_gap_with_spin_orbit_eV": 2.26, "dimensions_of_bonding": 2, "is_polar": true, "nearest_neighbours_Å": {"Ag–Cl": 2.56, "Ag–I": 2.83, "Tl–Cl": 3.02}, "neighbours": {"Tl": "3 Cl at 3.02 Å and 3 I at 3.65 Å [TlCl₃I₃ octahedron, angles 79 to 101°]", "Ag": "1 Cl at 2.56 Å and 3 I at 2.83 Å [AgClI₃ tetrahedron]", "I": "3 Ag at 2.83 Å and 3 Tl at 3.65 Å", "Cl": "1 Ag at 2.56 Å and 3 Tl at 3.02 Å"}, "lowest_mixture_of_other_formulas": [{"formula": "AgI", "space_group": "P6_3mc", "share_of_atoms": 0.5, "formation_energy_eV_per_atom": -0.269, "structure_is_from": "the Materials Project"}, {"formula": "TlCl", "space_group": "Pm-3m", "share_of_atoms": 0.5, "formation_energy_eV_per_atom": -1.214, "structure_is_from": "the Materials Project"}], "energy_above_that_mixture_meV_per_atom": 62}, "structure": {"cell": {"a": 4.649, "c": 7.329}, "sites": [["Tl", "1a", 0, 0, 0], ["Ag", "1b", "1/3", "2/3", 0.4613], ["I", "1c", "2/3", "1/3", 0.3381], ["Cl", "1b", "1/3", "2/3", 0.8103]], "relaxed_in": "r²SCAN+rVV10", "before_relaxation": {"source": "a calculated one from the Alexandria database", "space_group": "P3m1", "cell": {"a": 4.709, "c": 7.604}, "sites": [["Tl", "1a", 0, 0, 0], ["Ag", "1b", "1/3", "2/3", 0.4705], ["I", "1c", "2/3", "1/3", 0.3477], ["Cl", "1b", "1/3", "2/3", 0.8135]]}}, "notes_on_the_results": {"notes": ["Through its 3 I and 3 Cl, Tl shares edges with 6 Tl and 3 Ag, and corners with 6 Ag. Through its 3 I and 1 Cl, Ag shares edges with 3 Tl, and corners with 6 Tl and 6 Ag (Ag–I–Ag 110°).", "The strongest bonds, judged by their lengths, form layers, and the shortest contact between those is Tl–I at 3.65 Å.", "No moments survive from a start with parallel spins.", "The band gap is direct, at A."]}, "run_times": {"relaxation_and_ground_state": ["The learned potential PET-MAD, first guess at the structure, which DFT may not use (4 atoms): 14 s on 4 vCPUs (AMD EPYC).", "Our DFT code, r²SCAN+rVV10 single point, 2 runs (4 atoms, 75 k-points): 4 s (spin-polarised) and 4 s on 4 vCPUs (AMD EPYC).", "Our DFT code, r²SCAN+rVV10 relaxation, 2 runs (4 atoms): 7 s (75 k-points, 7 steps) and 9 s (320 k-points, 3 steps) on 4 vCPUs (AMD EPYC).", "Our DFT code, r²SCAN+rVV10 single point with band energies, 2 runs (4 atoms, 100 k-points): 12 s (bands at 7 k-points) and 14 s (bands at 69 k-points) on 4 vCPUs (Intel Xeon).", "Our DFT code, r²SCAN+rVV10+SOC single point with band energies (4 atoms, 75 k-points, bands at 9 k-points): 8 s on 4 vCPUs (AMD EPYC).", "Our DFT code, r²SCAN+rVV10+SOC single point with band energies (4 atoms, 75 k-points, with a search for the band edges over many further k-points): 6 s on 16 vCPUs (Intel Xeon).", "Together these used 6.4 vCPU-minutes."]}}